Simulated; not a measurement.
{"formula": "Sr2GdTaO6", "space_group": "P2_1/c", "property": "Mössbauer parameters", "of": {"nucleus": "155Gd"}, "method": {"name": "r²SCAN", "program": "dft", "known_error": "In our tests its isomer shifts missed 17 measured ones by 0.02 mm/s on average, of a range of 0.7."}, "notes": ["The parameters are for atoms at rest. Velocities are for the γ ray of 86.5 keV. The coupling is eQVzz, for the ground level's tabulated quadrupole moment Q of +1270 mb (Stone, IAEA, INDC(NDS)-0833, 2021).", "The isomer shift is against a source in SmPd₃, from the density at the nucleus by a straight line that is fitted to the measured shifts of 17 sites. Thirteen of those sites are in closely related silicides, and none is in an oxide. In our tests on three metals, Vzz was 0.4 to 1.6 times the measured one.", "Spin–orbit coupling is left out, which can move the gradients at and beside Gd and Ta. In our tests it moved some heavy elements' by next to nothing, and Bi's in Bi₂Se₃ by over half.", "The gradients are those of the magnetic state, whose order, uneven filling of the orbitals or slight distortion can give a site a gradient or an asymmetry that the structure's symmetry forbids.", "The remaining notes are on the crystal's structure and ground state.", "In a wide-gap oxide of Ti, V, Nb, Ta, Mo or W, the gap in r²SCAN is typically 0 to 15% below the measured edge of absorption, by our tests.", "r²SCAN can choose the wrong magnetic order, or give one to a crystal that really has none."], "caution": "The crystal's structure or ground state is in some doubt; see the notes after the results.", "structure": {"cell": {"a": 5.831, "b": 5.932, "c": 10.119, "beta": 124.95}, "sites": [["Sr", "4e", 0.259, 0.0398, 0.7494], ["Gd", "2a", 0, 0, 0], ["Ta", "2d", 0.5, 0, 0.5], ["O", "4e", 0.1819, 0.0278, 0.2679], ["O", "4e", 0.2697, 0.6929, 0.0434], ["O", "4e", 0.3588, 0.2261, 0.0484]], "relaxed_in": "r²SCAN", "starting_structure": "a calculated one from the Materials Project"}, "values": {"sites": {"Gd": {"isomer_shift_mm_per_s": 0.44, "quadrupole_coupling_mm_per_s": 1.58, "Vzz_1e21_V_per_m2": 3.59, "asymmetry": 0.24, "Vzz_axis": "at 59° to its shortest bond (to O)"}}}, "ground_state": {"method": "r²SCAN", "program": "dft", "energy_above_hull_meV_per_atom": 0, "magnetic_order": "ferromagnetic", "kind_of_order_is_decided_in_this_method": false}, "notes_on_the_results": {"notes": ["No hyperfine field is given, since in our tests at Eu and Gd its contact part was 3 to 8 times the whole measured field.", "The remaining notes are on the crystal's structure and ground state.", "The magnetic order is undecided, since the lowest states are too close to rank with confidence.", "The gap depends on the order: in r²SCAN and on the same k-points, another state, with opposed spins and no net moment, has a gap that is 0.14 eV wider."]}, "run_times": {"this_property": ["r²SCAN single point with electric field gradients (20 atoms, 150 k-points, spin-polarised): 38 s on 16 vCPUs (Intel Xeon)."]}}